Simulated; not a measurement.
{"formula": "Tl4ScBr7", "space_group": "C2/m", "property": "refractive index and optical absorption", "method": {"name": "r²SCAN+rVV10 by independent particles, moved to HSE06's gap, without excitons, local fields, phonons or spin–orbit coupling", "program": "dft", "known_error": "In our tests on 54 crystals with direct gaps over 1.2 eV, it missed the refractive index measured below the gap by 3% on average, while Abbe numbers were about a quarter too high, and absorption near the edge was often only half the measured."}, "notes": ["If p, d or f levels of Tl form a band edge, spin–orbit coupling mixes them, which can brighten a weak or forbidden transition, though not one that parity forbids, and can shrink the spread between polarisations.", "The onsets share the error of HSE06's gap. In our tests on 150 semiconductors to which it gave 1 to 4 eV, HSE06 missed the measured gap by 0.3 eV on average, and was up to about 1 eV too narrow in ionic ones.", "In our tests on five halides of Tl or Pb, HSE06's gap with the coupling was 0.4 to 1.0 eV narrower than the measured one.", "The remaining notes are on the crystal's structure and ground state.", "The gap of a halide in r²SCAN+rVV10 is typically 25 to 35% too narrow, by our tests."], "caution": "The crystal's structure or ground state is in some doubt; see the notes after the results.", "structure": {"cell": {"a": 20.712, "b": 5.284, "c": 7.511, "beta": 105.37}, "sites": [["Tl", "4i", 0.3142, 0, 0.7646], ["Tl", "4i", 0.4216, 0, 0.361], ["Sc", "2a", 0, 0, 0], ["Br", "2b", 0, 0.5, 0], ["Br", "4i", 0.0715, 0, 0.346], ["Br", "4i", 0.1133, 0, 0.9023], ["Br", "4i", 0.2754, 0, 0.3218]], "relaxed_in": "r²SCAN+rVV10", "starting_structure": "a calculated one from the Alexandria database"}, "values": {"refractive_index_at_long_wavelengths": 2.13, "electronic_permittivity": 4.53, "refractive_index_at_589_nm": 2.22, "refractive_index_at_589_nm_by_polarisation": {"at 25° from c": 2.17, "along b": 2.22, "at 40° from a": 2.28}, "birefringence_at_long_wavelengths": 0.085, "birefringence_at_589_nm": 0.107, "abbe_number": 16, "onset_of_direct_absorption_at_1_per_μm_eV": 3.32, "onset_above_band_gap_eV": 0.24, "onset_of_direct_absorption_at_10_per_μm_eV": 4.14, "direct_absorption_at_589_nm_per_μm": 0, "efficiency_of_an_ideal_solar_cell_0.5_μm_thick_by_direct_absorption_percent": 1.8}, "ground_state": {"method": "r²SCAN+rVV10", "program": "dft", "energy_above_hull_meV_per_atom": 50, "magnetic_order": "none"}, "notes_on_the_results": {"notes": ["Every transition is moved up by 0.71 eV, which makes the least direct gap 3.28 eV, as in HSE06. The band gap in HSE06 is 3.09 eV, and without phonons nothing is absorbed between the two.", "The transition across r²SCAN+rVV10's least direct gap, at Γ, is weak: its Kane energy 2|p|²/m is 0.16 eV, as a mean over polarisations. The first transition at that point whose mean Kane energy is 1 eV or more lies 1.34 eV higher.", "Some polarisation reaches 1 per μm at 3.28 eV, and each has done so by 3.55 eV. But they don't all reach it at once until 3.73 eV.", "Up to 10 eV, the mean ε₂, smoothed by 0.1 eV, has peaks of 5.7 at 4.8 eV and 7.7 at 6.1 eV.", "Sunlight (AM1.5G) offers 1.4 mA/cm² above the band gap of 3.09 eV, of which a film 500 nm thick on a mirror, with no reflection at its front, absorbs 0.7 by direct transitions. With only the radiative loss of a perfect absorber with that gap, a film's efficiency would be 1.8%.", "The remaining notes are on the crystal's structure and ground state.", "The crystal's strongest bonds, judged by their lengths, formed layers before its relaxation, and now form a three-dimensional network."]}, "run_times": {"this_property": ["HSE06 single point with band energies (12 atoms, 30 k-points, bands at 8 k-points): 41 s on 16 vCPUs (Intel Xeon).", "r²SCAN+rVV10 single point with independent-particle optics (12 atoms, 48 k-points, 130 bands, k·p interpolation between the k-points): 62 s on 4 vCPUs (Intel Xeon).", "r²SCAN+rVV10 single point with independent-particle optics (12 atoms, 48 k-points, 1 k-point for the optics, 34 empty bands): 34 s on 4 vCPUs (Intel Xeon).", "Together these used 17 vCPU-minutes."]}}